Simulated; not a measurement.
{"material": "amorphous SiO₂/largely crystalline HfO₂ with an oxide layer of 75% Ca and 25% La", "family": "dipole layers between amorphous silica and largely crystalline hafnia", "design": {"dopant": "La", "codopant": "Ca", "share": 75}, "added_cations_1e14_per_cm2": {"Ca": 5.44, "La": 1.81}, "method": "Learned potentials made this structure. NEP89 quenched the two films, and PET-MAD relaxed them, and then, with every mass set to 25 u, melted the middle of the stack at 5000 K, held it at 3200 K for 4.5 ps, cooled it to 1400 K in 9 ps and then to 100 K, and relaxed it. r²SCAN at 500 eV (PAW, Γ point, dipole correction) then relaxed it for up to 12 steps, towards 0.12 eV/Å. Atoms tagged 0 stayed where the potentials put them, and those tagged 2 moved as one body. The undoped stacks' and crystalline oxides' values were calculated beforehand in the DFT code, with the same PAW files. A threshold shift is the vacuum step of a blank, which is the same stack with a layer of HfO₂, less this stack's.", "check_against_measurements": "This method missed its check: for six elements, differences between mean shifts were 0.32 V off, where 0.25 was allowed and predicting no change gives 0.44. That supports a large change's direction, and not its size. The other quantities are unchecked. No measured shift was compared for Ca.", "limits": "There is no silicon channel, gate metal or fixed charge, and the layer was put at the interface by hand. The potentials have no explicit long-range electrostatics. PET-MAD's energies favour large dipoles more than r²SCAN's do, so it probably exaggerates differences between layers. The slab's free faces can set its gap. The melt's height is fixed by an assumed volume for each oxide, which the added thickness mostly repeats.", "note": "This is one small glass. Its step scatters from glass to glass by 0.6 to 1.2 V, depending on the layer, so only the mean of many is a prediction. A state's shares are as the DFT code divides it among the atoms, and another division would give other shares.", "zero_of_the_shifts": "The blank only adds HfO₂ to HfO₂, which should shift nothing, yet its vacuum step lies 0.26 ± 0.05 V from that of the stack with no layer, for an unknown cause. So the zero of these shifts is unsure by about that much, and those from the blank were mostly more negative than the measured ones.", "threshold_shift_of_all_cells_V": {"mean": -0.811, "standard_error": 0.077, "cells": 128, "mean_from_the_stack_with_no_layer": -0.547}, "r2SCAN": {"vacuum_step_hafnia_less_silica_eV": -2.089, "slab_gap_eV": 2.781, "highest_filled_state_shares": {"Si": 0.04, "O": 0.93, "Hf": 0.01, "Ca": 0.01, "La": 0.01}, "lowest_empty_state_shares": {"Si": 0.0, "O": 0.39, "Hf": 0.61, "Ca": 0.0, "La": 0.0}, "threshold_shift_V": 0.463, "largest_force_left_eV_per_angstrom": 0.058, "dopants": {"Ca": {"effective_coordination_number": 4.73, "oxygen_bond_angstrom": 2.331, "share_of_its_oxygens_on_Si": 0.48, "share_of_its_oxygens_on_Hf": 0.61}, "La": {"effective_coordination_number": 5.62, "oxygen_bond_angstrom": 2.442, "share_of_its_oxygens_on_Si": 0.55, "share_of_its_oxygens_on_Hf": 0.45}}, "Si_O_Si_bridges": 42, "oxygens_on_one_Si": 12, "O_O_bonds": 0}, "structure_from_the_learned_potentials": {"cell_angstrom": [10.5, 10.5, 29.0], "elements": "Si Si O O Si O O Si O Si Si Si O O O O Si Si O O O O Si O O O O O Si O Si O O O O O Si O Si O Si O O O O O O O O O Si O Si Si Si Si O Si O O O O O Si Si O O O O O O Si O O O O O O Hf O O O O O Hf O O Hf O Hf O O Hf O O O Hf Hf O Hf Hf O O Hf O O O O Hf Hf O Hf Hf Hf O O O O Hf O O O O O O O Hf O Hf Hf O O Hf O O O O Hf Hf Hf O Hf O O Ca O Ca Ca La O O Ca Ca O O Ca O O O O La", "tags": "10011110111001011101001010100101101010011100011111101000111000010011101011221221211222222111112112122221121222212121111222111111212221212121112211111111111111111", "positions_angstrom": [[5.08, 2.947, 13.527], [10.06, 7.42, 6.359], [2.42, 7.739, 7.498], [3.505, 8.067, 9.818], [9.466, 10.451, 12.935], [0.609, 3.442, 9.521], [6.584, 5.393, 10.503], [6.4, 3.985, 6.906], [6.226, 0.384, 11.084], [1.595, 1.281, 12.026], [5.305, 0.037, 12.408], [7.18, 6.887, 6.053], [9.618, 8.591, 7.411], [2.224, 0.565, 13.339], [2.889, 2.609, 8.422], [0.24, 9.64, 9.756], [10.398, 4.192, 10.768], [7.566, 4.327, 9.723], [6.654, 5.325, 5.963], [0.007, 7.143, 13.306], [2.307, 5.9, 5.702], [6.117, 7.909, 5.322], [1.233, 6.361, 12.613], [0.992, 3.598, 6.896], [4.203, 4.374, 10.023], [8.722, 7.001, 5.493], [9.036, 4.9, 10.066], [6.251, 1.048, 8.47], [8.091, 9.01, 7.776], [3.998, 3.443, 14.604], [3.432, 8.661, 8.348], [2.199, 0.697, 10.61], [0.039, 0.694, 11.97], [0.709, 1.144, 8.343], [7.018, 2.878, 10.276], [4.889, 4.062, 7.475], [5.088, 5.132, 11.13], [2.571, 5.163, 8.176], [4.986, 8.916, 5.947], [2.255, 7.617, 12.147], [1.503, 0.098, 9.289], [8.898, 9.367, 11.78], [0.806, 8.001, 5.455], [0.138, 6.085, 7.12], [6.625, 2.439, 6.324], [6.609, 3.029, 14.104], [8.586, 0.931, 9.989], [5.18, 4.239, 12.463], [0.743, 5.486, 11.319], [8.55, 5.125, 13.951], [3.677, 7.923, 11.406], [2.778, 10.134, 8.341], [9.215, 9.946, 10.258], [1.266, 2.675, 8.231], [3.678, 4.028, 8.542], [6.469, 0.862, 6.845], [1.889, 5.512, 13.817], [5.714, 8.354, 14.477], [4.768, 1.519, 12.813], [7.447, 4.266, 8.105], [7.717, 10.283, 6.789], [4.834, 8.659, 7.554], [3.55, 8.438, 5.261], [6.986, 1.278, 9.945], [1.484, 5.181, 6.95], [7.299, 7.582, 7.539], [1.678, 2.842, 12.23], [8.106, 9.116, 9.378], [8.39, 1.003, 13.497], [5.354, 0.035, 5.92], [5.879, 9.863, 13.784], [2.321, 7.546, 5.883], [1.286, 0.721, 16.03], [5.548, 6.566, 18.833], [3.658, 4.396, 23.688], [6.103, 7.89, 23.736], [7.53, 2.864, 18.031], [6.423, 6.138, 21.924], [7.54, 0.89, 22.204], [8.103, 9.542, 17.869], [3.702, 6.135, 21.728], [1.324, 7.69, 16.245], [0.216, 9.828, 18.378], [8.957, 9.638, 21.727], [7.541, 4.389, 22.21], [8.911, 7.891, 23.684], [3.657, 0.891, 23.679], [2.292, 7.887, 22.205], [6.098, 0.886, 23.729], [1.222, 4.309, 18.243], [4.943, 1.085, 19.554], [9.918, 2.791, 14.958], [9.157, 9.468, 19.6], [2.836, 7.868, 19.98], [8.905, 0.892, 23.68], [5.493, 9.239, 18.688], [1.351, 7.864, 18.201], [10.205, 6.138, 23.313], [10.417, 7.809, 19.796], [2.292, 4.39, 22.21], [4.956, 9.636, 23.307], [6.422, 2.64, 21.921], [1.177, 9.639, 21.926], [8.644, 3.102, 13.56], [2.419, 0.873, 20.063], [6.102, 4.385, 23.739], [7.956, 6.162, 17.884], [8.95, 2.644, 21.727], [4.954, 6.137, 23.315], [2.288, 0.89, 22.208], [3.701, 2.646, 21.729], [9.226, 6.142, 19.545], [7.543, 7.888, 22.209], [3.718, 2.607, 19.667], [1.173, 6.138, 21.918], [8.183, 0.863, 19.998], [2.729, 9.627, 17.982], [7.84, 7.886, 19.981], [8.915, 2.79, 19.536], [8.909, 4.396, 23.685], [3.705, 9.636, 21.723], [1.172, 2.639, 21.918], [10.484, 2.264, 18.317], [2.682, 6.044, 18.056], [2.476, 4.38, 20.073], [10.233, 4.355, 19.73], [1.492, 0.859, 17.928], [4.154, 7.869, 14.657], [10.204, 9.638, 23.315], [3.865, 5.996, 19.641], [0.853, 7.886, 23.735], [0.848, 0.89, 23.737], [4.954, 2.639, 23.314], [4.957, 4.151, 19.356], [0.852, 4.386, 23.736], [7.734, 4.499, 20.064], [3.661, 7.889, 23.678], [3.859, 9.779, 19.603], [10.203, 2.639, 23.312], [6.786, 7.96, 17.895], [5.568, 5.032, 16.516], [6.52, 4.685, 18.164], [6.428, 9.637, 21.916], [8.951, 6.14, 21.727], [8.471, 6.957, 12.409], [1.423, 4.397, 16.286], [9.507, 0.762, 15.764], [10.374, 5.811, 15.294], [3.346, 5.652, 15.644], [0.123, 6.095, 17.999], [4.264, 9.34, 11.939], [6.467, 5.306, 14.506], [1.751, 2.744, 14.527], [6.34, 8.315, 16.01], [10.085, 9.734, 14.228], [6.632, 0.732, 18.266], [6.608, 7.337, 13.594], [2.642, 2.634, 18.006], [9.615, 3.35, 11.887], [4.57, 6.589, 11.595], [1.891, 9.173, 14.485]]}, "structure_after_r2SCAN": {"cell_angstrom": [10.5, 10.5, 29.0], "elements": "Si Si O O Si O O Si O Si Si Si O O O O Si Si O O O O Si O O O O O Si O Si O O O O O Si O Si O Si O O O O O O O O O Si O Si Si Si Si O Si O O O O O Si Si O O O O O O Si O O O O O O Hf O O O O O Hf O O Hf O Hf O O Hf O O O Hf Hf O Hf Hf O O Hf O O O O Hf Hf O Hf Hf Hf O O O O Hf O O O O O O O Hf O Hf Hf O O Hf O O O O Hf Hf Hf O Hf O O Ca O Ca Ca La O O Ca Ca O O Ca O O O O La", "tags": "10011110111001011101001010100101101010011100011111101000111000010011101011221221211222222111112112122221121222212121111222111111212221212121112211111111111111111", "positions_angstrom": [[5.204, 2.953, 13.489], [10.06, 7.42, 6.359], [2.42, 7.739, 7.498], [3.564, 8.047, 9.798], [9.566, 10.436, 12.931], [0.62, 3.453, 9.507], [6.612, 5.392, 10.463], [6.4, 3.985, 6.906], [6.315, 0.359, 11.048], [1.669, 1.317, 11.986], [5.387, 0.047, 12.359], [7.18, 6.887, 6.053], [9.618, 8.591, 7.411], [2.363, 0.6, 13.26], [2.889, 2.609, 8.422], [0.27, 9.625, 9.748], [10.42, 4.183, 10.759], [7.591, 4.318, 9.712], [6.654, 5.325, 5.963], [0.139, 7.16, 13.291], [2.307, 5.9, 5.702], [6.117, 7.909, 5.322], [1.328, 6.358, 12.563], [0.992, 3.598, 6.896], [4.212, 4.376, 10.023], [8.722, 7.001, 5.493], [9.052, 4.902, 10.078], [6.251, 1.048, 8.47], [8.091, 9.01, 7.776], [4.13, 3.405, 14.588], [3.432, 8.661, 8.348], [2.233, 0.72, 10.568], [0.123, 0.713, 11.983], [0.709, 1.144, 8.343], [7.05, 2.871, 10.266], [4.889, 4.062, 7.475], [5.13, 5.137, 11.1], [2.571, 5.163, 8.176], [4.986, 8.916, 5.947], [2.332, 7.623, 12.089], [1.512, 0.103, 9.276], [8.979, 9.378, 11.766], [0.806, 8.001, 5.455], [0.138, 6.085, 7.12], [6.625, 2.439, 6.324], [6.733, 3.038, 14.048], [8.634, 0.929, 9.94], [5.261, 4.262, 12.444], [0.734, 5.51, 11.296], [8.716, 5.103, 13.886], [3.765, 7.929, 11.375], [2.778, 10.134, 8.341], [9.243, 9.941, 10.231], [1.266, 2.675, 8.231], [3.678, 4.028, 8.542], [6.469, 0.862, 6.845], [2.03, 5.494, 13.715], [5.921, 8.344, 14.341], [4.884, 1.539, 12.76], [7.447, 4.266, 8.105], [7.717, 10.283, 6.789], [4.834, 8.659, 7.554], [3.55, 8.438, 5.261], [7.032, 1.278, 9.915], [1.484, 5.181, 6.95], [7.299, 7.582, 7.539], [1.75, 2.878, 12.175], [8.121, 9.102, 9.381], [8.495, 0.968, 13.533], [5.354, 0.035, 5.92], [5.983, 9.88, 13.723], [2.321, 7.546, 5.883], [1.528, 0.744, 15.912], [5.851, 6.62, 18.683], [3.98, 4.453, 23.519], [6.426, 7.947, 23.567], [7.814, 2.926, 17.86], [6.745, 6.195, 21.755], [7.862, 0.947, 22.035], [8.403, 9.596, 17.672], [4.025, 6.192, 21.559], [1.62, 7.711, 16.13], [0.506, 9.876, 18.231], [9.279, 9.695, 21.558], [7.863, 4.446, 22.041], [9.233, 7.948, 23.516], [3.979, 0.948, 23.51], [2.614, 7.944, 22.037], [6.421, 0.943, 23.56], [1.491, 4.361, 18.126], [5.222, 1.154, 19.274], [10.063, 2.767, 14.951], [9.429, 9.531, 19.423], [3.133, 7.921, 19.817], [9.227, 0.949, 23.511], [5.811, 9.292, 18.548], [1.637, 7.922, 18.078], [10.527, 6.195, 23.144], [10.694, 7.876, 19.655], [2.614, 4.446, 22.041], [5.279, 9.693, 23.138], [6.744, 2.697, 21.753], [1.499, 9.696, 21.757], [8.772, 3.07, 13.573], [2.733, 0.93, 19.912], [6.424, 4.442, 23.57], [8.252, 6.222, 17.7], [9.273, 2.7, 21.559], [5.276, 6.194, 23.146], [2.611, 0.947, 22.039], [4.024, 2.703, 21.56], [9.502, 6.203, 19.382], [7.866, 7.945, 22.04], [4.012, 2.666, 19.493], [1.495, 6.195, 21.75], [8.439, 0.913, 19.825], [3.028, 9.68, 17.827], [8.132, 7.948, 19.814], [9.182, 2.833, 19.362], [9.231, 4.453, 23.516], [4.027, 9.693, 21.554], [1.494, 2.696, 21.749], [10.748, 2.26, 18.207], [2.96, 6.071, 17.911], [2.773, 4.434, 19.931], [10.5, 4.402, 19.57], [1.787, 0.907, 17.787], [4.39, 7.785, 14.502], [10.526, 9.695, 23.146], [4.166, 6.043, 19.471], [1.176, 7.943, 23.566], [1.17, 0.947, 23.568], [5.276, 2.696, 23.145], [5.24, 4.209, 19.172], [1.174, 4.443, 23.567], [8.018, 4.568, 19.901], [3.983, 7.946, 23.509], [4.169, 9.838, 19.427], [10.525, 2.696, 23.143], [7.074, 8.008, 17.728], [5.826, 5.082, 16.366], [6.809, 4.748, 17.985], [6.75, 9.694, 21.747], [9.273, 6.197, 21.558], [8.676, 6.908, 12.253], [1.593, 4.423, 16.179], [9.747, 0.715, 15.772], [10.517, 5.838, 15.25], [3.532, 5.665, 15.509], [0.405, 6.165, 17.878], [4.329, 9.354, 11.907], [6.632, 5.36, 14.33], [1.894, 2.744, 14.467], [6.561, 8.327, 15.864], [10.239, 9.712, 14.193], [6.903, 0.793, 17.984], [6.85, 7.391, 13.43], [2.893, 2.704, 17.861], [9.656, 3.3, 11.849], [4.65, 6.599, 11.58], [2.054, 9.166, 14.337]]}, "run_times": ["melt and quench of 2 cells with the learned potential PET-MAD, 64 runs (161 atoms): 1,942 to 5,912 s each on 4 vCPUs (AMD EPYC, Intel Xeon).", "r²SCAN relaxation, 128 runs (161 atoms): 113 to 760 s each on 16 vCPUs (AMD EPYC, Intel Xeon).", "HSE06 single point, 4 runs (161 atoms): 579 to 783 s each on 16 vCPUs (AMD EPYC, Intel Xeon)."]}